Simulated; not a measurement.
{"formula": "Ca4PdIn3", "space_group": "P4/mmm", "property": "plasma frequency and Fermi velocity", "method": {"name": "r²SCAN", "program": "The DFT code and BoltzTraP2 26.3.1", "known_error": "In our tests on 28 metals, its plasma frequencies missed the measured ones by 13% in the median and were mostly too high, most of all in the magnets Fe and FeSn, at 1.7 and 2.6 times the measured."}, "notes": ["BoltzTraP2 interpolated the bands from 637 irreducible k-points. The sums over the Fermi surface are at 300 K, without spin–orbit coupling. The plasma frequency is Drude's, unscreened. All electrons are taken to have one mean free path λ, which isn't calculated. Correlations that make electrons heavier are left out."], "values": {"plasma_frequency_eV": 5.78, "rms_fermi_velocity_1e5_m_per_s": 8.4, "resistivity_times_mean_free_path_1e-16_ohm_m2": 13.2, "lowest_plasma_frequency_eV": 5.76, "highest_plasma_frequency_eV": 5.82, "resistivity_times_mean_free_path_along_best_axis_1e-16_ohm_m2": 12.5, "resistivity_times_mean_free_path_along_worst_axis_1e-16_ohm_m2": 13.5}, "structure": {"cell": {"a": 3.662, "c": 15.78}, "sites": [["Ca", "2g", 0, 0, 0.1071], ["Ca", "2g", 0, 0, 0.37], ["Pd", "1c", 0.5, 0.5, 0], ["In", "1d", 0.5, 0.5, 0.5], ["In", "2h", 0.5, 0.5, 0.2388]], "relaxed_in": "r²SCAN", "starting_structure": "a calculated one from the Alexandria database"}, "ground_state": {"method": "r²SCAN", "program": "dft", "energy_above_hull_meV_per_atom": 46, "magnetic_order": "none"}, "notes_on_the_results": {"notes": ["The plasma frequency is 5.76 eV in the ab plane and 5.82 along c, with a root mean square of 5.78. On their own k-mesh, these sums have 0.48 states per eV and atom at the Fermi level.", "The resistivity times λ is 13.5 × 10⁻¹⁶ Ω m² in the ab plane and 12.5 along c, with a harmonic mean of 13.2."]}, "run_times": {"this_property": ["r²SCAN single point with band energies (8 atoms, 256 k-points, bands at 45 k-points): 19 s on 4 vCPUs (AMD EPYC).", "r²SCAN single point with band energies, 6 runs (8 atoms, 256 k-points): from 7 s (bands at 110 k-points) to 14 s (bands at 637 k-points) on 16 vCPUs (AMD EPYC), summing to 66 s.", "BoltzTraP2, band interpolation and Boltzmann transport, 4 runs (8 atoms, 7 bands): from 15 s (45 irreducible k-points) to 18 s (637 irreducible k-points) on 4 vCPUs (Intel Xeon), summing to 66 s.", "Together these used 23 vCPU-minutes."]}}